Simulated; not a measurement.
{"material": "amorphous SiO₂/largely crystalline HfO₂ with an oxide layer of Ge, at 10.9×10¹⁴ cations/cm²", "family": "thinner and thicker dipole layers between amorphous silica and largely crystalline hafnia", "design": {"dopant": "Ge", "codopant": null, "share": 50, "cations": 12}, "added_cations_1e14_per_cm2": {"Ge": 10.88}, "method": "Learned potentials made this structure. NEP89 quenched the two films, and PET-MAD relaxed them, and then, with every mass set to 25 u, melted the middle of the stack at 5000 K, held it at 3200 K for 4.5 ps, cooled it to 1400 K in 9 ps and then to 100 K, and relaxed it. r²SCAN at 500 eV (PAW, Γ point, dipole correction) then relaxed it for up to 12 steps, towards 0.12 eV/Å. Atoms tagged 0 stayed where the potentials put them, and those tagged 2 moved as one body. The undoped stacks' and crystalline oxides' values were calculated beforehand in the DFT code, with the same PAW files. A threshold shift is the vacuum step of a blank, which is the same stack with a layer of HfO₂, less this stack's. The blank's layer has as many cations as this one. What HSE06 adds to the blank is taken from a blank with eight. No cell was tested for whether bonds still join the silica to the hafnia.", "check_against_measurements": "At this dose the method failed its check. With La, Al and Y, mean shifts from the blank were 0.37 V off, where predicting no shift gives 0.29, though the three came out in the measured order. From the stack with no layer, which wasn't the check's zero, they were 0.20 V off. The measured values were interpolated or scaled from other doses, and the other elements and quantities are unchecked at this one. No measured shift was compared for Ge.", "limits": "There is no silicon channel, gate metal or fixed charge, and the layer was put at the interface by hand. The potentials have no explicit long-range electrostatics. PET-MAD's energies favour large dipoles more than r²SCAN's do, so it probably exaggerates differences between layers. The slab's free faces can set its gap. The melt's height is fixed by an assumed volume for each oxide, which the added thickness mostly repeats.", "note": "This is one small glass. Its step scatters from glass to glass by 0.6 to 1.2 V, depending on the layer, so only the mean of many is a prediction. A state's shares are as the DFT code divides it among the atoms, and another division would give other shares.", "zero_of_the_shifts": "The blank only adds HfO₂ to HfO₂, which should shift nothing, yet its vacuum step lies 0.41 ± 0.05 V from that of the stack with no layer, for an unknown cause. So the zero of these shifts is unsure by about that much, and those from the blank were mostly more negative than the measured ones. This layer's mean shift is negative from the blank and positive from the stack with no layer, so the calculation doesn't show which way it moves a threshold.", "threshold_shift_of_all_cells_V": {"mean": -0.323, "standard_error": 0.074, "cells": 127, "mean_from_the_stack_with_no_layer": 0.088}, "r2SCAN": {"vacuum_step_hafnia_less_silica_eV": -1.307, "slab_gap_eV": 3.194, "highest_filled_state_shares": {"Si": 0.0, "O": 0.96, "Hf": 0.04, "Ge": 0.0}, "lowest_empty_state_shares": {"Si": 0.02, "O": 0.6, "Hf": 0.07, "Ge": 0.31}, "threshold_shift_V": -0.058, "largest_force_left_eV_per_angstrom": 0.117, "dopants": {"Ge": {"effective_coordination_number": 4.05, "oxygen_bond_angstrom": 1.763, "share_of_its_oxygens_on_Si": 0.17, "share_of_its_oxygens_on_Hf": 0.49}}, "Si_O_Si_bridges": 45, "oxygens_on_one_Si": 7, "O_O_bonds": 0}, "structure_from_the_learned_potentials": {"cell_angstrom": [10.5, 10.5, 31.0], "elements": "Si O O O O Si Si O O O Si O Si O O Si Si O Si Si O O O O O O O Si O O Si O O O O O O O Si O Si Si O O Si O Si O O O O Si O O O O Si O O O Si O O Si O O Si O O Si Si Si O O O O Hf O O Hf Hf O O O O O Hf O O O O O Hf O O O Hf O O O O O O Hf O O Hf Hf Hf O O O O O Hf O O Hf Hf Hf O O Hf O O Hf O O O O Hf Hf O O Hf O Hf O Hf Hf O Hf Hf O Ge Ge O Ge Ge O Ge Ge O O O Ge O O Ge O O Ge O O O O O Ge O O Ge O Ge O O O O O O O", "tags": "111110100100100011010101010011010011110010011010100100100001111001011011112111211211121112121122212211112122121221111112222221212122112222122222111111111111111111111111111111111111", "positions_angstrom": [[6.461, 6.303, 14.75], [5.05, 0.698, 12.01], [3.14, 9.79, 11.449], [9.701, 2.896, 13.077], [7.118, 6.986, 13.455], [1.683, 9.349, 6.138], [8.884, 7.346, 9.636], [3.358, 4.165, 8.734], [4.925, 0.256, 5.896], [9.055, 8.966, 9.918], [9.61, 0.079, 6.323], [5.833, 0.377, 8.363], [5.071, 2.081, 11.125], [0.012, 7.313, 9.015], [5.95, 8.423, 5.567], [5.747, 9.278, 8.633], [8.148, 2.002, 10.21], [9.972, 5.33, 11.958], [7.364, 8.308, 6.411], [6.311, 3.721, 13.233], [2.105, 6.207, 7.982], [7.648, 6.263, 15.902], [8.967, 1.576, 6.145], [7.578, 4.424, 12.516], [4.511, 8.769, 7.687], [6.318, 9.261, 12.41], [7.072, 8.589, 7.994], [4.584, 9.181, 6.093], [8.983, 3.309, 10.647], [1.663, 1.319, 12.447], [1.116, 0.447, 8.444], [5.939, 4.791, 14.414], [8.209, 4.13, 6.835], [3.106, 8.949, 5.415], [8.725, 8.958, 12.544], [1.67, 4.119, 12.708], [8.849, 0.74, 10.985], [5.369, 9.094, 10.153], [8.014, 2.541, 7.067], [8.266, 6.064, 8.735], [9.423, 9.73, 11.304], [0.682, 6.831, 7.61], [0.907, 7.991, 6.532], [0.429, 9.578, 11.892], [4.762, 9.447, 11.66], [1.533, 2.036, 8.429], [9.054, 3.991, 12.085], [8.243, 2.182, 8.639], [1.41, 4.952, 10.187], [2.145, 10.183, 7.45], [6.48, 2.259, 6.659], [1.714, 10.465, 11.5], [10.131, 0.107, 7.88], [10.202, 5.732, 6.954], [6.758, 2.29, 13.774], [7.892, 6.78, 6.242], [8.597, 5.654, 7.186], [3.987, 2.076, 7.469], [8.492, 9.428, 6.003], [7.82, 7.142, 10.937], [1.059, 5.283, 11.716], [3.655, 6.353, 10.252], [6.565, 2.118, 10.506], [5.31, 1.259, 7.1], [0.48, 10.253, 5.444], [3.81, 2.064, 10.089], [3.064, 2.584, 8.667], [1.293, 0.156, 9.964], [4.385, 7.908, 12.229], [2.675, 5.5, 9.302], [3.448, 6.705, 11.836], [7.434, 8.035, 12.286], [3.994, 5.562, 12.862], [3.516, 7.221, 18.638], [1.952, 9.183, 23.771], [0.668, 7.565, 20.642], [8.493, 9.043, 18.158], [7.594, 0.196, 19.14], [8.95, 9.183, 23.769], [1.197, 0.782, 18.904], [1.47, 7.776, 18.512], [3.702, 8.857, 25.584], [1.472, 5.821, 18.87], [3.159, 7.346, 21.275], [0.368, 4.077, 22.018], [1.948, 1.211, 23.569], [4.974, 8.622, 18.633], [4.046, 2.184, 21.46], [5.397, 9.073, 20.434], [5.451, 3.932, 23.769], [7.166, 0.047, 21.92], [8.952, 3.935, 23.773], [5.298, 0.389, 21.152], [2.573, 3.857, 17.238], [3.701, 1.164, 25.524], [0.2, 6.416, 25.534], [3.703, 10.296, 24.053], [4.352, 9.848, 14.083], [7.202, 6.415, 25.529], [1.952, 3.935, 23.768], [9.797, 7.46, 18.443], [7.168, 4.411, 21.977], [3.562, 10.174, 21.961], [5.349, 3.788, 21.348], [0.204, 3.605, 25.583], [4.675, 0.218, 18.605], [5.451, 7.711, 25.159], [0.2, 10.298, 24.054], [6.005, 0.507, 14.019], [7.2, 3.605, 25.585], [6.727, 8.278, 17.879], [0.2, 8.859, 25.582], [8.949, 1.211, 23.573], [0.92, 2.586, 15.159], [3.252, 5.75, 20.137], [3.535, 4.647, 21.949], [7.968, 3.168, 18.161], [9.018, 3.856, 21.496], [2.164, 2.918, 21.746], [8.95, 7.711, 25.16], [8.952, 6.462, 23.575], [3.703, 6.415, 25.531], [5.451, 2.46, 25.159], [5.449, 1.21, 23.573], [0.201, 1.165, 25.526], [2.056, 8.903, 21.533], [7.199, 8.856, 25.584], [9.424, 9.199, 16.446], [5.449, 6.458, 23.576], [8.768, 3.799, 15.472], [8.951, 2.46, 25.159], [1.95, 7.712, 25.163], [2.178, 3.836, 19.897], [8.48, 8.455, 20.437], [0.202, 5.05, 24.06], [5.452, 9.182, 23.767], [3.702, 5.049, 24.058], [7.202, 1.164, 25.53], [8.982, 10.352, 21.07], [7.202, 5.047, 24.058], [1.95, 6.462, 23.578], [1.951, 2.46, 25.155], [7.202, 10.298, 24.056], [3.701, 3.606, 25.583], [9.312, 3.002, 16.979], [1.403, 6.912, 15.144], [3.983, 9.164, 16.659], [4.248, 0.426, 16.932], [2.984, 4.531, 13.801], [1.808, 6.688, 12.072], [0.455, 1.847, 13.599], [1.24, 4.166, 18.345], [6.164, 2.208, 20.222], [1.358, 1.472, 20.632], [10.253, 0.344, 14.159], [4.029, 8.438, 14.978], [2.149, 9.515, 19.419], [0.206, 9.941, 21.955], [9.206, 5.468, 15.815], [5.077, 3.353, 12.173], [2.48, 7.987, 14.285], [9.561, 7.078, 20.186], [9.14, 1.287, 16.652], [10.147, 4.74, 17.255], [5.188, 7.165, 15.292], [2.588, 1.165, 16.948], [10.239, 6.447, 14.794], [2.459, 2.7, 15.959], [7.52, 10.155, 14.84], [5.044, 5.0, 19.868], [7.605, 1.919, 19.284], [10.062, 10.284, 19.169], [9.095, 0.038, 15.402], [2.28, 5.402, 15.155], [1.379, 7.796, 16.619], [9.111, 5.435, 20.324], [3.555, 3.083, 14.637], [8.883, 2.035, 20.585], [5.266, 1.214, 15.841], [0.301, 2.609, 18.178]]}, "structure_after_r2SCAN": {"cell_angstrom": [10.5, 10.5, 31.0], "elements": "Si O O O O Si Si O O O Si O Si O O Si Si O Si Si O O O O O O O Si O O Si O O O O O O O Si O Si Si O O Si O Si O O O O Si O O O O Si O O O Si O O Si O O Si O O Si Si Si O O O O Hf O O Hf Hf O O O O O Hf O O O O O Hf O O O Hf O O O O O O Hf O O Hf Hf Hf O O O O O Hf O O Hf Hf Hf O O Hf O O Hf O O O O Hf Hf O O Hf O Hf O Hf Hf O Hf Hf O Ge Ge O Ge Ge O Ge Ge O O O Ge O O Ge O O Ge O O O O O Ge O O Ge O Ge O O O O O O O", "tags": "111110100100100011010101010011010011110010011010100100100001111001011011112111211211121112121122212211112122121221111112222221212122112222122222111111111111111111111111111111111111", "positions_angstrom": [[6.5, 6.14, 14.804], [5.025, 0.561, 12.042], [3.127, 9.662, 11.408], [9.733, 2.654, 13.15], [7.157, 6.855, 13.517], [1.683, 9.349, 6.138], [8.9, 7.286, 9.661], [3.358, 4.165, 8.734], [4.925, 0.256, 5.896], [8.968, 8.904, 9.918], [9.61, 0.079, 6.323], [5.833, 0.377, 8.363], [5.065, 1.962, 11.166], [0.012, 7.313, 9.015], [5.95, 8.423, 5.567], [5.747, 9.278, 8.633], [8.136, 1.937, 10.207], [10.048, 5.108, 12.092], [7.364, 8.308, 6.411], [6.344, 3.523, 13.338], [2.105, 6.207, 7.982], [7.685, 6.046, 15.952], [8.967, 1.576, 6.145], [7.637, 4.203, 12.652], [4.511, 8.769, 7.687], [6.297, 9.107, 12.454], [7.072, 8.589, 7.994], [4.584, 9.181, 6.093], [8.997, 3.202, 10.709], [1.666, 1.094, 12.558], [1.116, 0.447, 8.444], [5.955, 4.629, 14.474], [8.209, 4.13, 6.835], [3.106, 8.949, 5.415], [8.707, 8.902, 12.564], [1.811, 3.888, 12.611], [8.826, 0.662, 10.971], [5.393, 9.035, 10.156], [8.014, 2.541, 7.067], [8.266, 6.064, 8.735], [9.376, 9.655, 11.295], [0.682, 6.831, 7.61], [0.907, 7.991, 6.532], [0.4, 9.45, 11.815], [4.754, 9.331, 11.66], [1.533, 2.036, 8.429], [9.11, 3.786, 12.187], [8.243, 2.182, 8.639], [1.395, 4.942, 10.175], [2.145, 10.183, 7.45], [6.48, 2.259, 6.659], [1.703, 10.339, 11.488], [10.131, 0.107, 7.88], [10.202, 5.732, 6.954], [6.725, 2.079, 13.893], [7.892, 6.78, 6.242], [8.597, 5.654, 7.186], [3.987, 2.076, 7.469], [8.492, 9.428, 6.003], [7.914, 7.008, 11.015], [1.114, 5.105, 11.749], [3.645, 6.313, 10.291], [6.559, 2.023, 10.546], [5.31, 1.259, 7.1], [0.48, 10.253, 5.444], [3.827, 2.046, 10.102], [3.064, 2.584, 8.667], [1.303, 0.166, 9.97], [4.342, 7.819, 12.284], [2.675, 5.5, 9.302], [3.46, 6.577, 11.896], [7.459, 7.91, 12.343], [4.063, 5.424, 12.876], [3.504, 6.843, 18.84], [1.908, 8.624, 23.983], [0.595, 7.22, 20.79], [8.473, 8.748, 18.3], [7.549, -0.145, 19.325], [8.906, 8.624, 23.982], [1.157, 0.43, 19.075], [1.456, 7.372, 18.691], [3.658, 8.298, 25.796], [1.412, 5.431, 19.144], [3.06, 6.925, 21.482], [0.34, 3.684, 22.192], [1.904, 0.652, 23.782], [4.92, 8.311, 18.742], [3.991, 1.752, 21.686], [5.328, 8.708, 20.553], [5.407, 3.373, 23.982], [7.126, -0.416, 22.123], [8.908, 3.376, 23.985], [5.261, -0.034, 21.394], [2.507, 3.656, 17.312], [3.657, 0.606, 25.736], [0.156, 5.858, 25.746], [3.659, 9.737, 24.265], [4.301, 9.672, 14.2], [7.158, 5.856, 25.741], [1.908, 3.376, 23.98], [9.749, 7.138, 18.581], [7.122, 3.968, 22.187], [3.533, 9.71, 22.172], [5.304, 3.365, 21.565], [0.16, 3.046, 25.795], [4.604, -0.098, 18.737], [5.407, 7.152, 25.372], [0.156, 9.739, 24.266], [5.986, 0.288, 14.117], [7.156, 3.047, 25.797], [6.696, 8.001, 18.017], [0.156, 8.3, 25.795], [8.905, 0.653, 23.785], [0.944, 2.347, 15.237], [3.24, 5.35, 20.334], [3.476, 4.211, 22.143], [7.926, 2.827, 18.372], [8.983, 3.538, 21.662], [2.119, 2.497, 21.907], [8.906, 7.153, 25.372], [8.908, 5.904, 23.788], [3.659, 5.856, 25.744], [5.407, 1.901, 25.371], [5.405, 0.652, 23.785], [0.157, 0.606, 25.738], [1.993, 8.512, 21.704], [7.155, 8.298, 25.796], [9.41, 8.933, 16.582], [5.405, 5.9, 23.788], [8.699, 3.503, 15.649], [8.907, 1.901, 25.371], [1.906, 7.154, 25.376], [2.204, 3.385, 20.025], [8.44, 8.14, 20.582], [0.158, 4.491, 24.273], [5.408, 8.623, 23.98], [3.658, 4.49, 24.27], [7.158, 0.605, 25.742], [8.946, 10.014, 21.28], [7.158, 4.488, 24.27], [1.906, 5.904, 23.791], [1.907, 1.901, 25.368], [7.158, 9.739, 24.268], [3.657, 3.047, 25.796], [9.254, 2.706, 17.158], [1.447, 6.544, 15.245], [3.939, 8.904, 16.77], [4.241, 0.173, 17.058], [3.106, 4.259, 13.743], [1.833, 6.506, 12.177], [0.449, 1.579, 13.716], [1.227, 3.808, 18.504], [6.115, 1.801, 20.441], [1.269, 1.055, 20.831], [10.25, 0.088, 14.295], [4.006, 8.232, 15.069], [2.093, 9.143, 19.572], [0.142, 9.501, 22.162], [9.202, 5.162, 15.954], [5.092, 3.187, 12.28], [2.438, 7.757, 14.458], [9.492, 6.753, 20.32], [9.094, 0.998, 16.796], [10.097, 4.427, 17.428], [5.221, 7.001, 15.338], [2.626, 0.972, 17.023], [10.282, 6.065, 14.914], [2.488, 2.504, 16.018], [7.513, 9.921, 14.91], [5.025, 4.579, 20.095], [7.561, 1.571, 19.487], [10.011, 9.987, 19.346], [9.077, -0.231, 15.526], [2.368, 5.08, 15.114], [1.402, 7.261, 16.805], [9.031, 5.113, 20.498], [3.598, 2.82, 14.672], [8.822, 1.708, 20.804], [5.336, 0.915, 16.002], [0.273, 2.273, 18.338]]}, "run_times": ["melt and quench of 2 cells with the learned potential PET-MAD, 64 runs (180 atoms): 3,212 to 9,440 s each on 4 vCPUs (AMD EPYC, Intel Xeon).", "r²SCAN relaxation, 128 runs (180 atoms): 86 to 940 s each on 16 vCPUs (AMD EPYC, Intel Xeon).", "HSE06 single point, 4 runs (180 atoms): 495 to 1,134 s each on 16 vCPUs (AMD EPYC)."]}